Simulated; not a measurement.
{"formula": "MnPa2MoO8", "space_group": "I-4m2", "property": "electric field gradients and quadrupole couplings", "method": {"name": "r²SCAN+U (U = 1.7 eV on Mn and 2.7 eV on Mo)", "program": "dft", "known_error": "In our tests on 74 crystals, none a known magnet or with a U, 83 quadrupole couplings lay typically 10% from the measured ones, but small ones can be far off, and in four salts with nearly degenerate d orbitals Fe's Mössbauer splittings were mostly 1.6 to 3 times too large."}, "notes": ["The gradients are for atoms at rest. Vzz is the tensor's principal value of largest size. A coupling is the size of eQVzz/h, for the isotope's tabulated quadrupole moment Q (Stone, IAEA, INDC(NDS)-0833, 2021). A site's number counts its element's sites in the structure's order.", "Spin–orbit coupling is left out, which can move the gradients at and beside Pa. In our tests it moved some heavy elements' by next to nothing, and Bi's in Bi₂Se₃ by over half.", "The gradients are those of the magnetic state, whose order, uneven filling of the orbitals or slight distortion can give a site a gradient or an asymmetry that the structure's symmetry forbids. Where it makes a site's atoms differ, the largest is given. An NQR line leaves out the hyperfine field of that order, which would split it.", "The remaining notes are on the crystal's structure and ground state.", "Few compounds of Pa have been made, so a missing competing phase is likelier than usual.", "The gap in r²SCAN+U may be too narrow, but a U on Mo or W can also open a gap in a crystal that is really a metal.", "r²SCAN+U can choose the wrong magnetic order, or give one to a crystal that really has none."], "caution": "Some of these results are doubtful; see the notes after them.", "values": {"sites": {"Mn": {"Vzz_1e21_V_per_m2": -0.82, "asymmetry": 0.0, "Vzz_axis": "along c", "isotope": "55Mn", "quadrupole_coupling_size_MHz": 6.55, "highest_NQR_line_MHz": 1.97}, "Pa1": {"Vzz_1e21_V_per_m2": null}, "Pa2": {"Vzz_1e21_V_per_m2": null}, "Mo": {"Vzz_1e21_V_per_m2": -0.71, "asymmetry": 0.0, "isotope": "95Mo", "quadrupole_coupling_size_MHz": 0.377, "highest_NQR_line_MHz": 0.113}, "O": {"Vzz_1e21_V_per_m2": 3.68, "asymmetry": 0.22, "isotope": "17O", "quadrupole_coupling_size_MHz": 2.28, "highest_NQR_line_MHz": 0.677}}}, "structure": {"cell": {"a": 5.195, "c": 10.54}, "sites": [["Mn", "2a", 0, 0, 0], ["Pa", "2b", 0, 0, 0.5], ["Pa", "2c", 0, 0.5, 0.25], ["Mo", "2d", 0, 0.5, 0.75], ["O", "16j", 0.2408, 0.254, 0.6295]], "relaxed_in": "r²SCAN+U (U = 1.7 eV on Mn and 2.7 eV on Mo)", "starting_structure": "a calculated one from the Alexandria database"}, "ground_state": {"method": "r²SCAN+U", "program": "dft", "energy_above_hull_meV_per_atom": 54, "magnetic_order": "ferrimagnetic"}, "notes_on_the_results": {"notes": ["In 10²¹ V/m², Vzz comes out as −24.6 (asymmetry 0.00) at Pa1 and +27.1 (asymmetry 0.00) at Pa2. That isn't given as a value, since the f shell may be partly filled, and this calculation can't be relied on for which of its orbitals are filled.", "By Löwdin's projections, Mn's d orbitals hold 5.21 electrons, and dxy + dx²−y² − (dxz + dyz)/2 − dz² is −0.01, with z along the axis of Vzz. These counts move charge from anions to cations, so they compare only between sites with like neighbours, and to about 0.03 electron. A positive imbalance makes Vzz more positive, but uneven p orbitals, which aren't counted, often outweigh it.", "The remaining notes are on the crystal's structure and ground state.", "The electrons with a U may settle in several states, and this is the lowest that a search found in this cell."]}, "run_times": {"this_property": ["r²SCAN+U single point with electric field gradients (12 atoms, 256 k-points, spin-polarised): 2.0 min on 4 vCPUs (Intel Xeon).", "r²SCAN+U single point (12 atoms, 256 k-points, spin-polarised): 1.9 min on 4 vCPUs (Intel Xeon).", "Together these used 15 vCPU-minutes."]}}